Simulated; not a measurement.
{"title": "On bare monoclinic HfO₂(-111), one Hf atom takes 1 hfac", "sort": "removal by an acid", "process": "A model of a step in thermal atomic layer etching. Materials and reagents are varied systematically, so this pair needn't be a known or workable etch.", "surface": "bare monoclinic HfO₂(-111). The reacting atom is one of the top Hf atoms, chosen for its low coordination. It starts with 6 O as neighbours.", "notation": "Each energy is that of its equation's right side less the left, so it's negative where energy is released. What isn't in square brackets is a gas. hfac is hexafluoroacetylacetonate.", "series": [{"series": "On oxides, a metal atom takes 1 hfac", "what_changes": "the surface", "here": "bare monoclinic HfO₂(-111)"}, {"series": "On bare monoclinic HfO₂(-111), one Hf atom takes 1 of an anionic ligand", "what_changes": "the ligand", "here": "hfac"}, {"series": "On bare monoclinic HfO₂(-111), one Hf atom takes one hfac after another", "what_changes": "their number", "here": 1}], "method": {"slab": "The slab was cut from the bulk crystal, with 3 trilayers, of which the lowest is held. Its back is bare and relaxed. For this record DFT relaxed all but the 36 held atoms of the slab's 108 (Hf₃₆O₇₂), in a periodic cell of 11.87 by 12.09 Å at 114° (1.31 nm²) that is 27.5 Å high.", "dft": "Plane-wave PAW DFT in our DFT code, with a cutoff of 570 eV (around which the plane waves fade out), the Γ point alone, Gaussian smearing of 0.02 eV and a dipole correction. Each gas is one molecule in a box, at the same cutoff. Structures were converged on r²SCAN+rVV10's own forces, to 0.03 eV/Å unless a doubt says otherwise, by our optimiser, in which a learned potential only chooses the next point. Each energy is then a single point with a search for lower electronic states, magnetic ones included. The values in HSE06-D3(BJ), rev-vdW-DF2, RPBE and ωB97M-V are such single points on r²SCAN+rVV10's structures, and not those methods' own minima or saddles. RPBE has no dispersion term, so can put a state that dispersion binds, as it does a large adsorbed molecule, far too high.", "search": "Each changed surface was searched with the potential PET-MAD-S 1.6, learned from r²SCAN without spin, with D3(BJ) added, in 432 relaxations from random starts, short hot dynamics, ligands placed anew, hops of anions and hops of protons. Only forms in which every ligand is whole and bonded to the reacting atom, and no other metal atom has moved by over 1.6 Å, were counted. Those counts include a deeper search, from new starts and with more moves of anions, for the surface with 1 hfac on its Hf atom and 1 H on its O atoms. Molecules' shapes and spins were searched with the learned potential OrbMol-v2. DFT relaxed the lowest one or few of each, and its own lowest is given. A lower form may exist."}, "known_errors": ["This sort missed our check against whether acetylacetone etches oxide powders continuously, a little or not at all, which tests only an order. Over 9 cases, the energy of an atom's whole removal from one flat face in r²SCAN+rVV10 put 7 of 20 like pairs (35%) in the measured order, where the mark was 75% and chance gives 50%. So these energies alone don't tell which oxides an acid etches. No other acid was tested. Split afterwards, 4 of 6 pairs of one valence were right, but only 3 of the other 14. The likely reason is that these energies lack the entropy of the gas that is used up, and so favour a metal that takes more ligands.", "A search with twice the effort and another seed led DFT to a form of one of the changed surfaces over 0.1 eV lower in 11 of 46 repeated cases (by up to 1.33 eV). Those repeats were made without any deeper search. On halides, slabs with 1.5 to 2.1 times the atoms changed 12 cases' energies by 0.076 eV on average (2.1% of their mean size), and by at most 0.22. VASP, on the same structures and where it found the same total moments, changed 26 cases' energies by 0.035 eV on average (1.3% of their mean size), and by at most 0.18. A finer k-mesh changed 24 cases' energies by 0.007 eV on average (0.2% of their mean size), and by at most 0.08.", "With two or more ligands on the atom, one search alone can miss a far lower form. ", "Molecules and crystals passed our check of the changes between like cases, against measured or tabulated enthalpies, which include the vibrations that these energies lack. r²SCAN+rVV10's mean errors, with their shares of the enthalpies' mean size, were 0.17 eV (5%) for 19 sublimations of halides, 0.10 eV (9%) for 13 gaseous dimers and adducts, 0.31 eV (33%) for 9 gas reactions that each exchange two to four F for Cl (half of it from InF₃ alone) and 0.33 eV (35%) for 4 reactions that form gaseous acetylacetonates. In the first two groups its values mostly lie above the enthalpies. On r²SCAN+rVV10's structures the four shares were 4, 8, 50 and 52% in HSE06-D3(BJ); 11, 10, 39 and 46% in rev-vdW-DF2; 43, 42, 41 and 53% in RPBE; 4, 5, 35 and 24% in ωB97M-V.", "Energies are electronic ones, extrapolated to no smearing, with no zero-point, thermal or entropy terms and no spin–orbit coupling. They hold for this slab and coverage, and the slab's size wasn't varied for this case.", "These are differences between minima. No barrier was calculated, nor any decomposition of the ligands, and each gas is the one written molecule, though some would condense or form larger ones."], "values": [{"quantity": "energy to take up the last ligand from its acid", "definition": "[the starting surface] + Hhfac → [the surface with 1 hfac on its Hf atom and 1 H on its O atoms]", "eV": {"r²SCAN+rVV10": -3.23, "HSE06-D3(BJ)": -3.0, "rev-vdW-DF2": -2.62, "RPBE": -0.86, "ωB97M-V": -3.35}, "agreement": "The 4 methods with dispersion agree on the sign, and span 0.73 eV, or 23% of r²SCAN+rVV10's value. RPBE, without dispersion, has the same sign as r²SCAN+rVV10."}], "states": {"about": "All of these are r²SCAN+rVV10's, unless a key names another method. An atom's number is its place in the cell, and a bonded neighbour is any atom within about 1.3 times the sum of the covalent radii. A slab's gap and edges are those of the whole thin slab at its k-points, surface states and underside included, so they aren't the material's own. The dipole is the whole cell's, and is positive where its positive end is on top. Numbers differ from state to state. Positions are those of the reacting atom, its ligands and their bonded neighbours, or of the atoms around a vacancy, with the vacuum along +z.", "each": [{"state": "the starting surface", "formula": "Hf₃₆O₇₂", "bonded_neighbours_Å": {"Hf99": "O106 1.97, O75 1.99, O96 2.11, O78 2.24, O102 2.26, O105 2.26"}, "bonds_that_tie_it_to_the_surface_Å": {"Hf99": [1.97, 1.99, 2.11, 2.24, 2.26, 2.26]}, "bader_charges_e": {"Hf99": 2.69}, "gap_eV": {"r²SCAN+rVV10": 4.56, "HSE06-D3(BJ)": 5.67}, "band_edges_from_the_vacuum_eV": {"r²SCAN+rVV10": {"highest_filled": -6.86, "lowest_empty": -2.3}, "HSE06-D3(BJ)": {"highest_filled": -7.54, "lowest_empty": -1.87}}, "dipole_e_Å": 0.0, "positions_Å": "O75 -0.26 2.71 12.28; O78 -3.05 3.57 12.62; O96 0.09 5.15 13.83; Hf99 -1.19 3.47 13.87; O102 -2.40 1.60 14.22; O105 -2.34 5.36 14.33; O106 0.33 2.60 14.77"}, {"state": "the surface with 1 hfac on its Hf atom and 1 H on its O atoms", "formula": "Hf₃₆C₅H₂O₇₄F₆", "other_starts_relaxed_by_dft_lie_higher_by_eV": [0.0, 0.24], "bonded_neighbours_Å": {"Hf99": "O75 2.06, O96 2.11, O78 2.15, O106 2.17, O122 2.18, O105 2.21, O102 2.22", "H109": "O106 0.96"}, "bonds_that_tie_it_to_the_surface_Å": {"Hf99": [2.06, 2.11, 2.15, 2.17, 2.21, 2.22]}, "ligands'_bonds_to_metal_atoms_Å": ["hfac: O110–Hf89 2.21, F114–Hf91 2.48, O122–Hf99 2.18"], "rise_from_its_starting_place_Å": 0.06, "bader_charges_e": {"Hf99": 2.77, "O110": -1.25, "O122": -1.24, "sum over the ligands": -0.82}, "gap_eV": {"r²SCAN+rVV10": 2.63, "HSE06-D3(BJ)": 3.69}, "band_edges_from_the_vacuum_eV": {"r²SCAN+rVV10": {"highest_filled": -6.45, "lowest_empty": -3.82}, "HSE06-D3(BJ)": {"highest_filled": -7.15, "lowest_empty": -3.46}}, "dipole_e_Å": 0.3, "positions_Å": "O75 -0.23 2.67 12.36; O78 -3.01 3.55 12.66; Hf89 -4.25 2.02 13.44; Hf91 -7.41 3.24 13.59; O96 0.08 5.12 13.82; Hf99 -1.27 3.51 13.93; O102 -2.24 1.52 14.13; O105 -2.37 5.40 14.22; O106 0.49 2.60 14.79; H109 0.61 2.50 15.74; O110 -4.15 2.90 15.47; C111 -4.42 3.71 16.39; C112 -5.86 3.67 16.94; F113 -6.27 4.82 17.45; F114 -6.76 3.31 15.98; F115 -5.94 2.74 17.89; C116 -3.53 4.58 17.02; C117 -2.17 4.57 16.77; C118 -1.30 5.68 17.38; F119 -0.18 5.18 17.91; F120 -0.91 6.56 16.41; F121 -1.93 6.40 18.31; O122 -1.52 3.73 16.09; H123 -3.93 5.32 17.71"}, {"state": "Hhfac", "formula": "C₅H₂O₂F₆", "bonded_neighbours_Å": {"H1": "O14 1.01"}, "bader_charges_e": {"H1": 0.65, "O14": -1.16}}]}, "run_times": ["r²SCAN+rVV10 relaxation in our DFT code, with the learned potential PET-MAD choosing the steps, 4 runs (108 to 123 atoms): 40 to 109 s each on 16 vCPUs (AMD EPYC).", "r²SCAN+rVV10 single point in our DFT code, with a search for lower electronic states, 4 runs (108 to 123 atoms): 88 to 215 s each on 16 vCPUs (AMD EPYC).", "search for low forms with the learned potential PET-MAD and D3(BJ), 3 runs (111 to 123 atoms): 1,664 to 2,905 s each on 16 vCPUs (AMD EPYC, Intel Xeon).", "search for low forms with the learned potential PET-MAD and D3(BJ), 2 runs (108 to 111 atoms): 1,807 to 2,414 s each on 32 vCPUs (AMD EPYC).", "rev-vdW-DF2 single point in our DFT code, with a search for lower electronic states, 2 runs (108 to 123 atoms): 42 to 78 s each on 16 vCPUs (AMD EPYC).", "RPBE single point in our DFT code, with a search for lower electronic states, 2 runs (108 to 123 atoms): 43 to 49 s each on 16 vCPUs (AMD EPYC).", "HSE06-D3(BJ) single point in our DFT code, with a search for lower electronic states, 2 runs (108 to 123 atoms): 19 to 28 s each on one H200.", "ωB97M-V single point in our DFT code, with a search for lower electronic states, 2 runs (108 to 123 atoms): 45 to 50 s each on one H200.", "search for a molecule's low forms with the learned potential OrbMol-v2 (15 atoms): 82 s on 8 vCPUs (AMD EPYC).", "r²SCAN+rVV10 relaxation of a molecule in our DFT code, with the learned potential OrbMol-v2 choosing the steps (15 atoms): 27 s on 16 vCPUs (AMD EPYC).", "r²SCAN+rVV10 single point of a molecule in our DFT code, with a search for lower electronic states (15 atoms): 29 s on 16 vCPUs (AMD EPYC).", "rev-vdW-DF2 single point of a molecule in our DFT code, with a search for lower electronic states (15 atoms): 20 s on 16 vCPUs (AMD EPYC).", "RPBE single point of a molecule in our DFT code, with a search for lower electronic states (15 atoms): 13 s on 16 vCPUs (AMD EPYC).", "HSE06-D3(BJ) single point of a molecule in our DFT code, with a search for lower electronic states (15 atoms): 19 s on one H200.", "ωB97M-V single point of a molecule in our DFT code, with a search for lower electronic states (15 atoms): 22 s on one H200."]}